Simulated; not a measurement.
{"formula": "Na2Mn2Se3", "space_group": "C2/c", "property": "magnetic ordering temperature, exchange couplings and magnons", "method": {"name": "r²SCAN linear response, with a classical Monte Carlo", "program": "The DFT code and UppASD 6.0.2", "known_error": "On insulators it came within a fifth of the measured ordering temperature for 10 of 16 in our first test, but within a quarter for only 3 of 11 in a second, where it gave 0.5 to 5 times the measured one."}, "notes": ["These values belong to the calculated collinear order, which may well not be the real one, and another order would have others.", "The spins are turned slightly, with all the electrons free to relax, and the energy is mapped on E = −Σ J e·e over pairs of unit vectors, so a positive J favours parallel spins.", "The response is on a k-mesh of 16 points, with 572 empty bands and a smearing of 0.05 eV.", "The model leaves out anisotropy, which can hold a collinear order against a small gain.", "The Curie–Weiss temperature is much rougher than an ordering temperature, and can have the wrong sign where couplings compete.", "The spins' sizes are as the DFT code shares out the whole cell's spin among its atoms, which gives them much of what they induce around them.", "A coupling's neighbours are the number of such pairs that an atom of its first site has, on average.", "With the same couplings, quantum spins S would have mean-field and Curie–Weiss temperatures (S + 1)/S times as large as these classical ones.", "For Cr, Mn, Fe and Ni, r²SCAN's couplings are about 1.1 to 1.7 times too strong (judging by Alaei et al., arXiv:2504.15764). Classical spins order too low, which partly hides that in the temperature.", "An element's sites are numbered as they come in the structure.", "The remaining notes are on the crystal's structure and ground state.", "A non-collinear magnetic order, of which none was calculated, may be lower.", "r²SCAN can choose the wrong magnetic order, or give one to a crystal that really has none."], "caution": "Some of these results are doubtful; see the notes after them.", "values": {"neel_temperature_K": null, "mean_field_temperature_K": null, "curie_weiss_temperature_K": -831, "model_keeps_the_order": false, "magnon_bandwidth_meV": null, "mean_spins_as_shares_of_the_whole_spin_μB": {"Mn1": 4.63, "Mn2": 4.7}, "chief_couplings": [{"pair": "Mn1–Mn1", "distance_Å": 3.02, "neighbours": 1, "spins": "opposed", "J_meV": -88.2}, {"pair": "Mn1–Mn2", "distance_Å": 3.08, "neighbours": 1, "spins": "opposed", "J_meV": -96.7}, {"pair": "Mn1–Mn2", "distance_Å": 4.21, "neighbours": 1, "spins": "parallel", "J_meV": -15.2}, {"pair": "Mn1–Mn2", "distance_Å": 4.26, "neighbours": 1, "spins": "parallel", "J_meV": -20.1}, {"pair": "Mn1–Mn2", "distance_Å": 4.39, "neighbours": 1, "spins": "opposed", "J_meV": -16.6}, {"pair": "Mn1–Mn2", "distance_Å": 7.86, "neighbours": 1, "spins": "parallel", "J_meV": -0.48}, {"pair": "Mn1–Mn2", "distance_Å": 7.86, "neighbours": 1, "spins": "parallel", "J_meV": -0.13}, {"pair": "Mn2–Mn2", "distance_Å": 4.19, "neighbours": 2, "spins": "opposed", "J_meV": -16.9}]}, "structure": {"cell": {"a": 15.432, "b": 13.788, "c": 7.181, "beta": 117.39}, "sites": [["Na", "4e", 0, 0.068, 0.25], ["Na", "4e", 0, 0.7819, 0.25], ["Na", "8f", 0.1062, 0.416, 0.6443], ["Mn", "8f", 0.1883, 0.2392, 0.2658], ["Mn", "8f", 0.2124, 0.0782, 0.7935], ["Se", "8f", 0.1099, 0.3842, 0.0486], ["Se", "8f", 0.1322, 0.2193, 0.5466], ["Se", "8f", 0.1499, 0.0757, 0.0703]], "relaxed_in": "r²SCAN", "starting_structure": "a calculated one from the Materials Project"}, "ground_state": {"method": "r²SCAN", "program": "dft", "energy_above_hull_meV_per_atom": 0, "magnetic_order": "antiferromagnetic"}, "notes_on_the_results": {"notes": ["In this calculation it is an insulator.", "All of one atom's couplings add up to: Mn1 +168, Mn2 +113 meV. In such a sum each counts as positive where it favours this order. The model fades them out between 7 and 14 Å, and each sum is of the faded ones, though the chief couplings are given whole. In the model, parallel spins lie 178 meV per spin above this order, with the structure held.", "Cooled in UppASD, the model ends in a spiral or canted state, 2.3 meV per spin below this order. That gain is 3.2% of the cooled state's energy. In that state the Mn1–Mn2 pairs at 4.21 Å that are parallel in this order have a mean cosine of −0.31, and the Mn1–Mn2 pairs at 4.39 Å that are opposed in this order have a mean cosine of −0.58.", "In a classical Monte Carlo (UppASD) the cooled state orders at 84 K, against 587 K in mean field. Since that state isn't the collinear order that was calculated, neither of its temperatures is given as a value. In one direction its order has next to no stiffness, since its layers or chains are hardly coupled or since couplings cancel, and a lone layer or chain of such spins never quite orders. So the Monte Carlo's figure is only an estimate: the temperature at which the order spreads across the finite sample that was simulated, or across one of its layers. Whether and where the real crystal orders would depend on its anisotropy and on quantum fluctuations, which are left out.", "The remaining notes are on the crystal's structure and ground state.", "Without a U, the gap in r²SCAN of a compound with moments on an open d shell can be several times too narrow."]}, "run_times": {"this_property": ["r²SCAN single point (56 atoms, 12 k-points, spin-polarised, light settings): 34 s on 16 vCPUs (AMD EPYC).", "r²SCAN single point with exchange couplings (56 atoms, 16 k-points, spin-polarised): 45 min on 32 vCPUs (Intel Xeon).", "UppASD, classical Heisenberg Monte Carlo temperature scan with the model's ground state (16 spins and 1,048 couplings per cell, supercells of some thousands of spins): 2.5 min on 16 vCPUs (AMD EPYC).", "Together these used 25 vCPU-hours."]}}